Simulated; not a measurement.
{"formula": "NbVS5", "space_group": "P2_1/m", "property": "electric field gradients and quadrupole couplings", "method": {"name": "r²SCAN+rVV10", "program": "dft", "known_error": "In our tests on 74 crystals, none a known magnet or with a U, 83 quadrupole couplings lay typically 10% from the measured ones, but small ones can be far off, and in four salts with nearly degenerate d orbitals Fe's Mössbauer splittings were mostly 1.6 to 3 times too large."}, "notes": ["The gradients are for atoms at rest. Vzz is the tensor's principal value of largest size. A coupling is the size of eQVzz/h, for the isotope's tabulated quadrupole moment Q (Stone, IAEA, INDC(NDS)-0833, 2021). A site's number counts its element's sites in the structure's order.", "The gradients are those of the magnetic state, whose order, uneven filling of the orbitals or slight distortion can give a site a gradient or an asymmetry that the structure's symmetry forbids. Where it makes a site's atoms differ, the largest is given. An NQR line leaves out the hyperfine field of that order, which would split it.", "The remaining notes are on the crystal's structure and ground state.", "Without a U, r²SCAN+rVV10 can turn an insulating sulfide or selenide with moments into a metal, as r²SCAN did GaV₄S₈ in our tests, though most such metals had no gap in HSE06 either.", "r²SCAN+rVV10 can give a metal moments that are too large, or that the real one lacks, and can choose the wrong order."], "caution": "Some of these results are doubtful; see the notes after them.", "values": {"sites": {"Nb": {"Vzz_1e21_V_per_m2": -2.66, "asymmetry": 0.51, "Vzz_axis": "at 43° to its shortest bond (to S)", "isotope": "93Nb", "quadrupole_coupling_size_MHz": 20.5, "highest_NQR_line_MHz": 3.35}, "V": {"Vzz_1e21_V_per_m2": 1.5, "asymmetry": 0.48, "isotope": "51V", "quadrupole_coupling_size_MHz": 1.88, "highest_NQR_line_MHz": 0.394}, "S1": {"Vzz_1e21_V_per_m2": 3.32, "asymmetry": 0.93, "isotope": "33S", "quadrupole_coupling_size_MHz": 5.58, "highest_NQR_line_MHz": 3.16}, "S2": {"Vzz_1e21_V_per_m2": 18.7, "asymmetry": 0.07, "isotope": "33S", "quadrupole_coupling_size_MHz": 31.3, "highest_NQR_line_MHz": 15.7}, "S3": {"Vzz_1e21_V_per_m2": 17.5, "asymmetry": 0.12, "isotope": "33S", "quadrupole_coupling_size_MHz": 29.4, "highest_NQR_line_MHz": 14.7}, "S4": {"Vzz_1e21_V_per_m2": -3.13, "asymmetry": 0.08, "isotope": "33S", "quadrupole_coupling_size_MHz": 5.26, "highest_NQR_line_MHz": 2.63}, "S5": {"Vzz_1e21_V_per_m2": 2.24, "asymmetry": 0.79, "isotope": "33S", "quadrupole_coupling_size_MHz": 3.76, "highest_NQR_line_MHz": 2.07}}}, "structure": {"cell": {"a": 8.802, "b": 3.348, "c": 9.905, "beta": 114.95}, "sites": [["Nb", "2e", 0.2225, 0.25, 0.1373], ["V", "2e", 0.9339, 0.25, 0.5942], ["S", "2e", 0.2632, 0.25, 0.4103], ["S", "2e", 0.5412, 0.25, 0.7545], ["S", "2e", 0.6584, 0.25, 0.9825], ["S", "2e", 0.8523, 0.25, 0.3427], ["S", "2e", 0.9891, 0.25, 0.8647]], "relaxed_in": "r²SCAN+rVV10", "starting_structure": "a guess, made by putting other elements into another crystal's structure, and relaxing or resizing it with learned potentials"}, "ground_state": {"method": "r²SCAN+rVV10", "program": "dft", "energy_above_hull_meV_per_atom": 0, "magnetic_order": "ferromagnetic", "kind_of_order_is_decided_in_this_method": false}, "notes_on_the_results": {"notes": ["By Löwdin's projections, Nb's d orbitals hold 3.97 electrons, and dxy + dx²−y² − (dxz + dyz)/2 − dz² is −0.05, with z along the axis of Vzz. These counts move charge from anions to cations, so they compare only between sites with like neighbours, and to about 0.03 electron. A positive imbalance makes Vzz more positive, but uneven p orbitals, which aren't counted, often outweigh it.", "At V, S1, S2, S3, S4 and S5, a coarser mesh of k-points may change the gradient by up to a quarter, or by 0.04 × 10²¹ V/m² where it is small.", "Where the asymmetry is near 1, Vzz's sign and axis say little.", "The remaining notes are on the crystal's structure and ground state.", "The magnetic order is undecided, since the lowest states are too close to rank with confidence."]}, "run_times": {"this_property": ["r²SCAN+rVV10 single point with electric field gradients, 2 runs (14 atoms, spin-polarised): 43 s (320 k-points) and 71 s (704 k-points) on 16 vCPUs (AMD EPYC).", "r²SCAN+rVV10 single point (14 atoms, 320 k-points, spin-polarised): 46 s on 16 vCPUs (AMD EPYC).", "Together these used 43 vCPU-minutes."]}}